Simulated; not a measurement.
{"formula": "TiSn7O16", "space_group": "Immm", "property": "point defect", "of": {"defect": "O vacancy", "site": ["O", "8l", 0, 0.1904, 0.1189]}, "method": {"name": "DD-RSH-CAM supercell at one k-point, with the atoms held where r²SCAN left them after a search in PBEsol, and corrected for its size", "program": "VASP 6.6.1, with our DFT code for the band gap and the permittivities, and pydefect 0.10.1 for the correction", "known_error": "Seven anion vacancies' levels were 0.2 eV from measured ones on average."}, "notes": ["Charges from +2 to 0 were calculated, in a supercell of 96 atoms whose images lie 9.5 Å apart. There, at one mean-value k-point, away from Γ, VASP relaxed eight defect structures with PBEsol, and then, with r²SCAN, the best at each charge that the defect held. A relaxation stops, often at its first step in the second functional, once it is predicted to gain under 4 meV more in the first or 8 meV in the second, and that gain is counted. One that runs out of steps may have up to 50 meV left. The size correction (after Kumagai and Oba) uses a static permittivity of 13.3 to 18.1 by axis. Of three sites it is on the one that is lowest at a charge of +2, by 0.43 and 0.47 eV in PBEsol. Its other charges were started only there, and on another site its levels may differ. Of the five sites that O has, only three were calculated.", "VASP then ran DD-RSH-CAM on four of the defect's structures and on the perfect cell, with the atoms held. Those are the states that were stable in r²SCAN or might become so, and the hybrid hasn't tested any other charge. The valence-band top is the perfect cell's highest level, moved by r²SCAN's step from its k-point to the true top, and the gap of 4.6 eV is DD-RSH-CAM's by our DFT code. These values leave out spin–orbit coupling, which hardly changes the ground state's gap. DD-RSH-CAM's share of exact exchange falls from 100% at short range to 23% at long range, which is the inverse of the crystal's electronic permittivity, and is half way between at 0.3 Å. Where a band edge is made of d levels whose shell isn't full, DD-RSH-CAM's gap can be far too wide: by 1 to 3 eV in the monoxides from MnO to NiO (Liu et al., 2020, J. Phys.: Condens. Matter 32, 015502). In our tests it is 0.7 eV too wide in TiO₂, whose shell is empty, and in LiCoO₂, whose cobalt has no moment, it is 6.5 eV where HSE06 gives 4.2.", "The remaining notes are on the crystal's structure and ground state.", "The gap in r²SCAN is typically 20 to 30% too narrow, by our tests."], "caution": "Some of these results are doubtful; see the notes after them.", "values": {"host_band_gap_eV": 4.57, "stable_charges": [2, 0], "further_charges_may_be_stable": true, "transition_levels": [{"charges": "+2/0", "above_valence_band_eV": 3.58, "below_conduction_band_eV": 0.99}]}, "structure": {"cell": {"a": 6.7, "b": 6.708, "c": 12.692}, "sites": [["Ti", "2a", 0, 0, 0], ["Sn", "2c", 0.5, 0.5, 0], ["Sn", "4i", 0, 0, 0.2474], ["Sn", "4j", 0.5, 0, 0.1236], ["Sn", "4j", 0.5, 0, 0.3757], ["O", "4e", 0.2988, 0, 0], ["O", "4f", 0.1955, 0.5, 0], ["O", "8l", 0, 0.1904, 0.1189], ["O", "8l", 0, 0.1944, 0.374], ["O", "8m", 0.3058, 0, 0.2499]], "relaxed_in": "r²SCAN", "starting_structure": "an ordered model of a disordered alloy, made by putting other elements into a structure from the Materials Project or the Crystallography Open Database and relaxing it with the learned potential PET-OMat"}, "ground_state": {"method": "r²SCAN", "program": "our DFT code", "energy_above_hull_meV_per_atom": 15, "magnetic_order": "none"}, "notes_on_the_results": {"notes": ["As the Fermi level rises through the gap, the defect's charge goes from +2 to 0. (+2/0) lies 3.58 eV above the valence-band top and 0.99 eV below the conduction-band bottom. It takes more than one electron at once, but there the charge +1 lies 0.06 eV higher, so near that a negative U isn't shown. No negative state was found to be stable in the gap.", "Counting from the valence-band top, the study from r²SCAN's energies, in HSE06's gap of 3.4 eV, has (+2/+1) at 2.30 eV; (+1/0) unsettled at 2.71 eV. That puts (+2/+1) 1.09 eV below HSE06's conduction-band bottom. That study's energy at a charge of +1 isn't plain r²SCAN's, whose self-interaction tends to spread a carrier. The trapped electron's energy is taken from its orbital, as calculated in the same structure without that carrier. Not all of that study's levels are settled.", "At a charge of +2, its nearest Ti (at first 1.98 Å away) moves about 0.3 Å outwards, and its 2 nearest Sn (at first 2.07 Å away) move about 0.2 Å outwards. At a charge of 0, its nearest Ti (at first 1.98 Å away) moves about 0.25 Å outwards, and its 2 nearest Sn (at first 2.07 Å away) move about 0.25 Å inwards.", "At a charge of +2, DD-RSH-CAM leaves a force of 0.7 eV/Å, net of any in the perfect cell, on an atom, so that state might gain up to some tenths of an eV by relaxing. With self-interaction taken out, the study in r²SCAN traps an electron 1.09 eV from the conduction-band bottom, at a charge of +1. Methods can differ by half an eV or more on such a carrier, even on one structure.", "No run was made at a negative charge, since the search stops where PBEsol shows no level of the defect's own for more electrons, so such a state isn't ruled out."]}, "run_times": {"this_property": ["Our DFT code, r²SCAN DFPT permittivity and Born charges with their ground state (24 atoms, 72 k-points, further k-points of its own for the field's response): 33 s on 16 vCPUs (AMD EPYC).", "Our DFT code, RPA@r²SCAN dielectric matrix at one q-point with its ground state (24 atoms, 4 k-points, 1,190 empty bands, 150 eV screening cutoff): 45 s on 16 vCPUs (AMD EPYC).", "Our DFT code, DD-RSH-CAM single point (24 atoms, 32 k-points): 82 s on 16 vCPUs (AMD EPYC).", "Our DFT code, r²SCAN single point (24 atoms, 32 k-points): 19 s on 4 vCPUs (Intel Xeon).", "Our DFT code, HSE06 single point (24 atoms, 32 k-points): 62 s on 16 vCPUs (AMD EPYC).", "Our DFT code, r²SCAN single point with band energies (24 atoms, 75 k-points, bands at 4 k-points): 23 s on 4 vCPUs (Intel Xeon).", "Our DFT code, r²SCAN DFPT Γ-point phonons, permittivity and Born charges with their ground state (24 atoms, 72 k-points, further k-points of its own for the field's response): 95 s on 16 vCPUs (AMD EPYC).", "pydefect, finite-size charge corrections, 16 runs: 2 to 8 s each on 4 vCPUs (AMD EPYC), summing to 53 s.", "Its runs, timed or not, include those on the perfect crystal, and the semilocal search for the defect's structures."]}}